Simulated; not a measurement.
{"conductor": "WSi2 (C11b)", "grain_boundary": "asymmetric 67° boundary (-4 7 -1)/(1 -6 13)", "series": ["Asymmetric high-angle grain boundaries in WSi2 (C11b)"], "method_of_the_energies": "Plane-wave PAW DFT in our DFT code, at 0 K, without vibrations or spin–orbit coupling. The periodic cell has 246 atoms, and two boundaries about 17 Å apart, which an inversion makes alike. r²SCAN relaxed its atoms (to 0.015 eV/Å, on a coarser mesh, and without the program's test for saddles) and its third vector. The energies are single points on a mesh of 20 k-points in the whole zone, in a single layer along the normal, with a Gaussian smearing of 0.15 eV extrapolated to none, and with the search for lower electronic states on. Those in PBEsol and RPBE are on r²SCAN's structures, scaled evenly to each method's own bulk volume. The plane waves fade out smoothly around 450 eV in r²SCAN, 450 eV in PBEsol and 450 eV in RPBE. The boundary's energy is the excess over the perfect crystal, strained as each grain is, on the same k-points in the plane, so that much of their error cancels.", "method_of_the_resistance": "Landauer transmission at zero bias between two semi-infinite perfect crystals, from plane-wave PAW DFT in our DFT code, in r²SCAN, PBEsol, LAK (the meta-GGA of Lebeda, Aschebrock and Kümmel) and PBEsol+SOC (with spin–orbit coupling), all on one structure. The junction's potential comes from a slab of 426 atoms, with about 20 Å or more of each crystal, k-points that span 38 Å or more, a Gaussian smearing of 0.1 eV and no search for lower electronic states. Each crystal's potential comes from a bulk run of its own. The plane waves fade out smoothly around 330 eV in r²SCAN, 330 eV in PBEsol, 570 eV in LAK and 330 eV in PBEsol+SOC. The conductance per area, G, is averaged over the electrons' energies at 300 K, with the atoms at rest, and is summed over 130 inequivalent k-points in r²SCAN, on a fixed mesh of 16×16. With G₁ and G₂ the perfect crystals' ballistic conductances, the specific resistance is 1/G − (1/G₁ + 1/G₂)/2, a formula that takes the arriving electrons' directions to be randomised. 1 fΩ m² is 10⁻¹⁵ Ω m². The junction is one boundary of the periodic cell, cut midway to the next on each side, and not relaxed again. The program's second, refined self-consistent run was left out.", "structure_found_by": "Learned potentials only proposed the structures. 4 independent searches, and one more from their best, made 8,469 trials on the learned PET-MAD-XS, many with annealing, that varied the grains' slide and the boundary's number of atoms, and exchanged unlike atoms, at the crystal's own composition. The learned PET-MAD ranked the best, and another learned potential annealed the lowest again. r²SCAN relaxed 16 candidates, and this is the lowest that ended soundly, as the relaxation's mesh ranked them. No larger repeat was tried, and the search kept the boundary to a layer about 10 Å thick.", "tests": "These tests began from our usual meshes, which have a single layer of k-points along the normal. We tested one randomly drawn high-angle boundary in each of nine conductors, in r²SCAN. Grains about 1.7 times as thick changed the energy by at most 3%. Outside MoSi2, they changed the resistance by 4% in Cu and by under 2% in the rest. In six, 18 Å of each crystal in place of 11, and a finer sum over k-points, each changed the resistance by under 1%. MoSi2's changed by 7% with a longer slab and by 2% with a finer sum. Searches twice as long, from other seeds, changed the energy by at most 1.9% for eight boundaries in elemental metals and eight in compounds, but two of their resistances by 5 and 9%. For one boundary each in CoAl, RhAl, IrAl, NiSi and NiSi2, 22 Å of each crystal in place of 15 changed the resistance by at most 0.4%, though a crystal's potential had strayed by up to 0.5 eV. On 15 ordered grain boundaries in 11 conductors, 25 Å of each crystal in the slab changed the resistance by at most 0.5%. As a second code, SIESTA with TBtrans repeated 21 of our smaller general boundaries and faults in PBEsol, on the same structures and by the same formula. Of those, 9 had guests, and all were drawn at random. Our DFT code's whole resistance differed from SIESTA's by a median 0.9%, and by at most 19%.", "lab_check": "We found no usable measurement of the resistance of a boundary or fault in such a compound. On elemental metals' clean boundaries this method missed its lab check, as in earlier studies, since real polycrystals resisted up to several times as much. These energies haven't been compared with measurements.", "geometry": {"chosen": "At random, from the boundaries with unlike planes on the two sides that fit a small periodic cell, are turned by over 15° and lie over 10° from a symmetric one. It stands for a general boundary, but isn't a draw from a real film's.", "lower grain": {"plane": "(-4 7 -1)", "along_x": "[-5 -3 -1]"}, "upper grain": {"plane": "(1 -6 13)", "along_x": "[-5 -3 -1]"}, "disorientation_deg": 67, "that_smallest_equivalent_rotation's_axis_from_the_boundary's_normal_deg": 64, "largest_strain_of_either_grain_in_the_plane_percent": 0.35, "r²SCAN_lattice_constants_A": [3.212, 3.212, 7.804]}, "doubts": ["Some of these results are doubtful; see the notes after them."], "energy_J_m2": {"r²SCAN": 2.26, "PBEsol": 2.2, "RPBE": 1.99}, "resistance": {"r²SCAN": {"specific_resistance_fOhm_m2": 53.7, "conductance_per_fOhm_m2": 0.0165, "perfect_crystal's_ballistic_conductance_per_fOhm_m2": {"lower grain": 0.134, "upper grain": 0.156}, "percent_of_channels_reflected": {"lower grain": 87.6, "upper grain": 89.4}, "percent_that_must_reflect_for_want_of_a_channel_at_the_same_wavevector_of_this_cell": {"lower grain": 15.0, "upper grain": 27.0}, "change_in_the_resistance_on_every_other_k_point_percent": 0.8}, "PBEsol": {"specific_resistance_fOhm_m2": 46.1, "conductance_per_fOhm_m2": 0.019, "perfect_crystal's_ballistic_conductance_per_fOhm_m2": {"lower grain": 0.14, "upper grain": 0.169}, "percent_of_channels_reflected": {"lower grain": 86.4, "upper grain": 88.7}, "percent_that_must_reflect_for_want_of_a_channel_at_the_same_wavevector_of_this_cell": {"lower grain": 13.0, "upper grain": 28.0}, "change_in_the_resistance_on_every_other_k_point_percent": 5.4}, "LAK": {"specific_resistance_fOhm_m2": 54.1, "conductance_per_fOhm_m2": 0.0163, "perfect_crystal's_ballistic_conductance_per_fOhm_m2": {"lower grain": 0.131, "upper grain": 0.148}, "percent_of_channels_reflected": {"lower grain": 87.5, "upper grain": 89.0}, "percent_that_must_reflect_for_want_of_a_channel_at_the_same_wavevector_of_this_cell": {"lower grain": 16.0, "upper grain": 26.0}, "change_in_the_resistance_on_every_other_k_point_percent": 1.5}, "PBEsol+SOC": {"specific_resistance_fOhm_m2": 41.5, "conductance_per_fOhm_m2": 0.02073, "perfect_crystal's_ballistic_conductance_per_fOhm_m2": {"lower grain": 0.135, "upper grain": 0.164}, "percent_of_channels_reflected": {"lower grain": 84.6, "upper grain": 87.4}, "percent_that_must_reflect_for_want_of_a_channel_at_the_same_wavevector_of_this_cell": {"lower grain": 14.0, "upper grain": 30.0}, "change_in_the_resistance_on_every_other_k_point_percent": 0.9}}, "its_range_across_methods_as_percent_of_their_mean": 25.9, "resistivity_that_one_such_boundary_across_a_line_every_10_nm_would_add_uOhm_cm": {"r²SCAN": 537, "PBEsol": 461, "LAK": 541, "PBEsol+SOC": 415}, "resistance_over_that_of_a_wall_that_scatters_every_electron_at_random": {"r²SCAN": 7.7, "PBEsol": 7.0, "LAK": 7.5, "PBEsol+SOC": 6.1}, "copper_by_the_same_methods": {"of": "the mean of six asymmetric high-angle grain boundaries", "specific_resistance_fOhm_m2": {"r²SCAN": 0.185, "PBEsol": 0.184, "LAK": 0.19}, "this_one's_over_that": {"r²SCAN": 290, "PBEsol": 250, "LAK": 280}}, "another_form_of_this_boundary": {"about": "In r²SCAN, the next form, as the relaxation's mesh ranked them.", "energy_J_m2": 2.26, "specific_resistance_fOhm_m2": 52.3}, "the_boundary": {"about": "In r²SCAN, against the perfect crystal with as many atoms. An atom is disturbed if its dozen or so nearest neighbours lie, as a root mean square, over 0.26 Å from their places on either side, where one of the wrong element counts as missing.", "repeat's_area_A2": 101.3, "excess_volume_A3_per_A2": 0.29, "disturbed_atoms_per_nm2": 36.5, "thickness_of_their_layer_A": 5.4, "change_in_pairs_within_2.92_A_per_nm2": {"Si–Si": -3.9, "Si–W": -16.8, "W–W": 0.0}, "shortest_distances_A": {"Si–Si": {"here": 2.27, "in_the_bulk": 2.58}, "Si–W": {"here": 2.32, "in_the_bulk": 2.61}, "W–W": {"here": 2.96, "in_the_bulk": 3.21}}, "roomiest_hole's_distance_to_its_atoms_A": {"here": 2.12, "in_the_bulk": 1.74}}, "structure": {"repeat_in_the_plane_A": [[10.1438, 0.0, 0.0], [3.5588, 9.9901, 0.0]], "lower_crystal": {"fills_the_heights_below_A": -0.067, "vectors_A": [[-10.1438, 0.0, 0.0], [-3.5588, -9.9901, 0.0], [-3.5482, 2.7852, 0.3977]], "atoms_A": [["W", 0.0, 0.0, 0.0], ["Si", -1.017, 2.413, -0.133], ["Si", -2.02, 4.792, -0.265]]}, "atoms_between_A": [["W", 0.0, 0.0, 0.0], ["Si", 4.573, 7.582, 0.132], ["Si", 5.582, 5.197, 0.264], ["W", 6.591, 2.783, 0.398], ["Si", 7.609, 0.375, 0.522], ["Si", 12.176, 7.979, 0.654], ["W", 3.045, 5.569, 0.788], ["Si", 4.062, 3.16, 0.934], ["Si", 5.068, 0.775, 1.065], ["W", 9.647, 8.356, 1.18], ["Si", 10.66, 5.941, 1.324], ["Si", 1.525, 3.557, 1.474], ["W", 2.539, 1.151, 1.596], ["Si", 7.112, 8.735, 1.732], ["Si", 8.118, 6.347, 1.862], ["W", 9.135, 3.932, 1.979], ["Si", 10.151, 1.524, 2.131], ["Si", 4.566, 9.14, 2.261], ["W", 5.588, 6.721, 2.362], ["Si", 6.601, 4.312, 2.524], ["Si", 7.601, 1.925, 2.642], ["W", 12.177, 9.508, 2.759], ["Si", 3.057, 7.096, 2.927], ["Si", 4.048, 4.703, 3.031], ["W", 5.064, 2.306, 3.183], ["Si", 9.644, 9.879, 3.326], ["Si", 10.648, 7.483, 3.412], ["W", 11.664, 5.084, 3.573], ["Si", 2.541, 2.669, 3.781], ["Si", 3.54, 0.288, 3.869], ["W", 8.12, 7.877, 3.951], ["Si", 9.137, 5.466, 4.125], ["Si", 10.15, 3.057, 4.246], ["W", 1.006, 0.671, 4.376], ["Si", 5.572, 8.272, 4.491], ["Si", 6.586, 5.858, 4.632], ["W", 7.622, 3.462, 4.746], ["Si", 8.635, 1.052, 4.881], ["Si", 13.175, 8.638, 5.027], ["W", 4.052, 6.246, 5.09], ["Si", 5.092, 3.858, 5.306], ["Si", 6.082, 1.426, 5.426], ["W", 10.645, 9.011, 5.485], ["Si", 11.684, 6.631, 5.707], ["Si", 2.507, 4.235, 5.883], ["W", 3.587, 1.832, 5.967], ["Si", 8.157, 9.421, 6.179], ["Si", 9.172, 7.019, 6.242], ["W", 10.128, 4.604, 6.288], ["W", 6.623, 7.446, 6.634], ["Si", 5.615, 9.858, 6.681], ["Si", 1.113, 2.261, 6.832], ["Si", 7.589, 4.975, 6.884], ["Si", 8.724, 2.629, 7.046], ["W", 9.609, 0.169, 7.084], ["Si", 4.038, 7.655, 7.165], ["W", 6.231, 2.906, 7.434], ["Si", 7.145, 0.448, 7.446], ["Si", 3.836, 3.566, 7.829], ["W", 2.521, 5.791, 7.97], ["Si", 5.31, 5.56, 7.97], ["Si", 11.964, 8.24, 8.325], ["Si", 10.053, 5.933, 8.329], ["W", 9.329, 8.319, 8.492], ["Si", 6.934, 7.364, 8.935], ["W", 6.868, 9.887, 8.993], ["Si", 4.372, 9.338, 9.013], ["Si", 5.631, 0.883, 9.128], ["Si", 8.563, 1.266, 9.294], ["W", 0.838, 1.802, 9.48], ["W", 8.529, 3.872, 9.546], ["Si", 3.243, 2.407, 9.688], ["Si", 11.201, 4.27, 9.71], ["Si", 5.892, 3.354, 9.807], ["Si", 3.492, 5.111, 10.168], ["Si", 8.487, 6.326, 10.341], ["Si", 11.005, 7.116, 10.441], ["W", 5.931, 5.745, 10.467], ["W", 3.353, 7.623, 10.635], ["Si", 5.848, 8.295, 10.812], ["Si", 8.428, 8.953, 10.867], ["W", 10.911, 9.626, 10.988], ["Si", 9.909, 0.184, 11.14], ["Si", 2.31, 0.812, 11.293], ["W", 4.869, 1.527, 11.449], ["Si", 7.408, 2.165, 11.508], ["Si", 9.953, 2.806, 11.576], ["W", 2.354, 3.414, 11.85], ["Si", 4.868, 4.044, 12.024], ["Si", 7.461, 4.691, 12.087], ["W", 9.966, 5.334, 12.138], ["Si", 2.344, 5.95, 12.313], ["Si", 4.864, 6.622, 12.535], ["W", 7.441, 7.263, 12.641], ["Si", 9.948, 7.9, 12.716], ["Si", 12.481, 8.528, 12.814], ["W", 4.877, 9.165, 13.026], ["Si", 7.419, 9.801, 13.155], ["Si", 6.418, 0.454, 13.235], ["W", 8.932, 1.11, 13.373], ["Si", 1.314, 1.733, 13.535], ["Si", 3.866, 2.389, 13.697], ["W", 6.429, 3.004, 13.804], ["Si", 8.962, 3.641, 13.913], ["Si", 11.484, 4.305, 14.054], ["W", 3.863, 4.937, 14.238], ["Si", 6.417, 5.561, 14.344], ["Si", 8.971, 6.204, 14.42], ["W", 11.477, 6.851, 14.578], ["Si", 3.856, 7.496, 14.746], ["Si", 6.419, 8.129, 14.847], ["W", 8.963, 8.772, 14.988], ["Si", 11.484, 9.405, 15.113], ["Si", 0.314, 0.072, 15.242], ["W", 2.855, 0.699, 15.387], ["Si", 5.401, 1.324, 15.522], ["Si", 7.941, 1.981, 15.64], ["W", 10.462, 2.616, 15.783], ["Si", 2.853, 3.252, 15.934], ["Si", 5.41, 3.899, 16.045], ["W", 7.951, 4.527, 16.176], ["Si", 10.468, 5.171, 16.322], ["Si", 2.862, 5.823, 16.45], ["W", 5.405, 6.452, 16.576]], "upper_crystal": {"fills_the_heights_above_A": 16.646, "vectors_A": [[10.1438, 0.0, 0.0], [3.5588, 9.9901, 0.0], [-2.5325, 1.919, 0.3966]], "atoms_A": [["W", 5.405, 6.452, 16.576], ["Si", 4.392, 4.77, 18.303], ["Si", 3.393, 3.111, 20.006]]}}, "notes_on_the_results": {"doubts": ["In r²SCAN, PBEsol, LAK and PBEsol+SOC: a crystal has few channels. "]}, "run_times": ["r²SCAN relaxation of the bulk, in our DFT code (3 atoms): 50 s on 16 vCPUs (AMD EPYC).", "r²SCAN relaxation of the two strained crystals, in our DFT code (3 atoms): 31 s on one H100.", "search for the boundary's low forms, on the learned potentials PET-MAD-XS and PET-MAD, 5 runs: 5,671 to 5,734 s each on 32 vCPUs (AMD EPYC, Intel Xeon).", "anneals by molecular dynamics, and relaxations with a learned potential, and not DFT, 3 runs (234 to 246 atoms): 619 to 1,102 s each on one shared H100.", "r²SCAN relaxation of a form of the boundary, in our DFT code, 16 runs (228 to 252 atoms): 13 to 29 s each on one H100.", "r²SCAN single points of the grains' perfect crystals, in our DFT code, 2 runs (3 atoms): 9 to 17 s each on one H100.", "r²SCAN single point of the bicrystal, in our DFT code, 2 runs (243 to 246 atoms): 71 to 81 s each on one H100.", "PBEsol relaxation of the bulk, in our DFT code (3 atoms): 18 s on one H200.", "PBEsol single point of the bicrystal, in our DFT code (246 atoms): 53 s on one H100.", "PBEsol single points of the grains' perfect crystals, in our DFT code (3 atoms): 19 s on one H100.", "RPBE relaxation of the bulk, in our DFT code (3 atoms): 15 s on one H200.", "RPBE single point of the bicrystal, in our DFT code (246 atoms): 53 s on one H100.", "RPBE single points of the grains' perfect crystals, in our DFT code (3 atoms): 12 s on one H100.", "r²SCAN transmission in our DFT code, 2 runs (424 to 426 atoms): 309 to 405 s each on one H100.", "PBEsol transmission in our DFT code (426 atoms): 400 s on one H100.", "LAK transmission in our DFT code (426 atoms): 467 s on one H100.", "PBEsol+SOC transmission in our DFT code (426 atoms): 2,646 s on one H100."]}